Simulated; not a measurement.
{"formula": "NiCu3Au2", "space_group": "Cmmm", "property": "orbital make-up of the electronic states", "method": {"name": "r²SCAN, with Löwdin's projections of the states", "program": "our DFT code", "known_error": "In our tests on 61 crystals, our DFT code and VASP agreed within 0.05 eV on a centre and 1 point on a share nine times in ten, but another choice of orbitals often changes a share by 10 to 60% of itself, and typically moves a centre by 0.1 eV, or by 0.3 for an early metal's d and 0.7 for a metal's p."}, "notes": ["Our DFT code projects the states on free atoms' orbitals, made orthogonal by Löwdin's method, and our own script averages over energy, so counts and shares are approximate.", "A shell's centre is the mean energy of the middle 80% of its filled states, over all its element's atoms, and its marks are the means around their 10% and 90% points. Its count includes its share of the bonds, so a formally empty shell has one too.", "Energies are from the Fermi level, and states are counted down to −12 eV. A shell may have gaps between its marks, so its centre is a mean and needn't be a level. Weight in a distant band can pull a mark far out, and the centre too.", "Densities of states are of both spins, and are converged to about 5%, except beside narrow peaks and in dips. Those at the Fermi level are averaged over about 0.1 eV, so beside a steep edge they take in its tail.", "These states are calculated without spin–orbit coupling, which would split Au 5d."], "caution": "Some of these results are doubtful; see the notes after them.", "values": {"filled_shells": {"Ni 3d": {"electrons_per_atom": 9.0, "centre_eV": -1.21, "lower_mark_eV": -3.2, "upper_mark_eV": -0.4}, "Cu 3d": {"electrons_per_atom": 9.8, "centre_eV": -2.57, "lower_mark_eV": -4.3, "upper_mark_eV": -1.4}, "Au 5d": {"electrons_per_atom": 9.7, "centre_eV": -4.96, "lower_mark_eV": -6.6, "upper_mark_eV": -2.3}}, "states_at_the_fermi_level_per_eV_per_atom": 0.32, "mean_states_per_eV_per_atom_in_ranges_from_the_fermi_level": {"−1.5 to 0 eV": 1.23, "−0.3 to 0 eV": 0.44, "0 to 0.3 eV": 0.3, "0 to 1.5 eV": 0.3}, "shares_at_the_fermi_level_percent": {"Ni 3d": 36, "Cu 3d": 18, "Au 5d": 6, "the rest": 40}, "states_at_the_fermi_level_per_eV_per_atom_of_its_element": {"Ni 3d": 0.69, "Cu 3d": 0.12, "Au 5d": 0.057}}, "structure": {"cell": {"a": 3.898, "b": 11.739, "c": 7.003}, "sites": [["Ni", "4i", 0, 0.1685, 0], ["Cu", "4k", 0, 0, 0.2379], ["Cu", "8n", 0, 0.3267, 0.2281], ["Au", "2b", 0.5, 0, 0], ["Au", "2c", 0.5, 0, 0.5], ["Au", "4j", 0, 0.1664, 0.5]], "relaxed_in": "r²SCAN", "starting_structure": "a calculated one from the Alexandria database"}, "ground_state": {"method": "r²SCAN", "program": "our DFT code", "energy_above_hull_meV_per_atom": 55, "magnetic_order": "none"}, "notes_on_the_results": {"notes": ["Within 1.5 eV of the Fermi level the density of states, per eV and atom and averaged over about 0.1 eV, is highest (2.16) at −0.60 eV. It stays above half of that from −1.28 to −0.43 eV. Within 1.5 eV of the Fermi level it is lowest (0.27) at +0.35 eV.", "The rest of the states lies in shells that aren't named, such as most elements' outer s, or in no orbital, as between the atoms. At the Fermi level it is so large that the named shells are a poor description. Most metals' empty p shells aren't projected on, so their neighbours' counts and shares take in part of that weight."]}, "run_times": {"this_property": ["Our DFT code, r²SCAN single point with density of states (12 atoms, 500 k-points, 3,240-point k-mesh for the density of states): 54 s on 16 vCPUs (AMD EPYC)."]}}